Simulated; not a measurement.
{"formula": "YbPO4", "space_group": "I4_1/amd", "property": "the optical frequencies, with the atoms that move in each", "method": {"name": "lattice dynamics at Γ, starting from the crystal as relaxed in r²SCAN+D4", "program": "our DFT code", "run_in": "r²SCAN+D4", "as_run": ["Our DFT code calculated the vibrations at Γ from displacements in r²SCAN+D4, for the relaxed crystal, in its magnetic order and averaged over that order's domains."], "in_general": "The harmonic frequencies at the zone centre of the primitive cell are calculated in the ground state's own method and magnetic order, for a metal or an insulator. They leave out the longitudinal shift, anharmonicity and the rest of the zone, so they can't show that a crystal is stable. Against 15 or more crystals' measurements, r²SCAN's and HSE06's highest frequency was typically 2 or 3% off, more if soft. Our DFT code gives the force constants, or VASP the forces on displaced atoms, from which our own scripts take them. The scripts impose the crystal's symmetry and the acoustic sum rule, and find the modes."}, "notes": ["Our DFT code calculated the vibrations at Γ from displacements in r²SCAN+D4, for the relaxed crystal, in its magnetic order and averaged over that order's domains."], "values": {"lowest_optical_vibration_at_Γ_in_cm⁻¹": 108, "highest_vibration_at_Γ_without_the_longitudinal_shift_in_cm⁻¹": 1069}, "structure": {"origin_choice": 2, "cell": {"a": 6.804, "c": 5.957}, "sites": [["Yb", "4a", 0, 0.75, 0.125], ["P", "4b", 0, 0.25, 0.375], ["O", "16h", 0, 0.0736, 0.2133]], "relaxed_in": "r²SCAN+D4", "starting_structure": "a measured one from the Crystallography Open Database"}, "notes_on_the_results": {"notes": ["Optical vibrations at Γ in cm⁻¹, each with the element that has the largest share of its kinetic energy: 108 (100% O), 123 (96% Yb), 129 (×2, 76% Yb), 174 (×2, 76% O), 199 (×2, 49% O), 234 (100% O), 237 (57% O), 301 (×2, 71% O), 312 (67% O), 322 (100% O), 339 (×2, 97% O), 416 (100% O), 482 (100% O), 508 (×2, 71% O), 556 (100% O), 570 (×2, 79% O), 618 (62% O), 650 (69% O), 992 (100% O), 995 (×2, 60% O), 1005 (100% O), 1022 (×2, 60% O), 1063 (57% O), 1069 (61% O). In a polar crystal these are the transverse frequencies.", "Each element's frequency in cm⁻¹, if one of its atoms moved in every primitive cell, all in step, with the other atoms held, as a root mean square over sites and directions: Yb 147, P 733 and O 598. The root mean square of all the frequencies at Γ, with the three acoustic ones as zero, is 576 cm⁻¹."]}, "run_times": {"this_calculation": ["Our DFT code, r²SCAN+D4 finite-difference Γ-point phonons with their ground state (12 atoms, 192 k-points, spin-polarised): 39 min on 16 vCPUs (Intel Xeon)."]}}